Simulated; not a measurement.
{"formula": "Sc2Ni3IrSn4", "space_group": "P-4m2", "property": "orbital make-up of the electronic states", "method": {"name": "r²SCAN, with Löwdin's projections of the states", "program": "our DFT code", "known_error": "In our tests on 61 crystals, our DFT code and VASP agreed within 0.05 eV on a centre and 1 point on a share nine times in ten, but another choice of orbitals often changes a share by 10 to 60% of itself, and typically moves a centre by 0.1 eV, or by 0.3 for an early metal's d and 0.7 for a metal's p."}, "notes": ["Our DFT code projects the states on free atoms' orbitals, made orthogonal by Löwdin's method, and our own script averages over energy, so counts and shares are approximate.", "A shell's centre is the mean energy of the middle 80% of its filled states, over all its element's atoms, and its marks are the means around their 10% and 90% points. Its count includes its share of the bonds, so a formally empty shell has one too.", "Energies are from the Fermi level, and states are counted down to −12 eV, or −17 for Sc 3d, Sn 5s and Sn 5p. A shell may have gaps between its marks, so its centre is a mean and needn't be a level. Weight in a distant band can pull a mark far out, and the centre too.", "Densities of states are of both spins, and are converged to about 5%, except beside narrow peaks and in dips. Those at the Fermi level are averaged over about 0.1 eV, so beside a steep edge they take in its tail.", "The rest of the states lies in shells that aren't named, such as most elements' outer s, or in no orbital, as between the atoms. Most metals' empty p shells aren't projected on, so their neighbours' counts and shares take in part of that weight.", "The d shell of Sc is wide enough to take in part of the neighbours' states, so its weight in the filled states and at the Fermi level can be too high.", "These states are calculated without spin–orbit coupling, which would split Ir 5d and Sn 5p.", "The remaining notes are on the crystal's structure and ground state.", "r²SCAN puts grey tin, the reference for Sn, about 0.1 eV per atom too far below white tin, the metal (against the real difference in Mehl et al., arXiv:2010.07168). So a metal's formation energy can be about 0.1 eV too high for each Sn atom, as our fit to measured intermetallics also finds, with a wide scatter. That changes its energy above the hull only where elemental Sn is a competing phase."], "caution": "The crystal's structure or ground state is in some doubt; see the notes after the results.", "values": {"filled_shells": {"Sc 3d": {"electrons_per_atom": 1.8, "centre_eV": -1.79, "lower_mark_eV": -5.5, "upper_mark_eV": -0.2}, "Ni 3d": {"electrons_per_atom": 9.0, "centre_eV": -2.01, "lower_mark_eV": -3.3, "upper_mark_eV": -1.1}, "Ir 5d": {"electrons_per_atom": 8.2, "centre_eV": -2.85, "lower_mark_eV": -4.7, "upper_mark_eV": -1.1}, "Sn 5s": {"electrons_per_atom": 1.4, "centre_eV": -8.18, "lower_mark_eV": -10.5, "upper_mark_eV": -3.6}, "Sn 5p": {"electrons_per_atom": 3.0, "centre_eV": -3.57, "lower_mark_eV": -6.8, "upper_mark_eV": -0.9}}, "states_at_the_fermi_level_per_eV_per_atom": 0.5, "mean_states_per_eV_per_atom_in_ranges_from_the_fermi_level": {"−1.5 to 0 eV": 0.74, "−0.3 to 0 eV": 0.53, "0 to 0.3 eV": 0.5, "0 to 1.5 eV": 0.52}, "shares_at_the_fermi_level_percent": {"Sc 3d": 35, "Sn 5p": 22, "Ni 3d": 22, "Ir 5d": 11, "Sn 5s": 2, "the rest": 7}, "states_at_the_fermi_level_per_eV_per_atom_of_its_element": {"Sc 3d": 0.89, "Ni 3d": 0.37, "Ir 5d": 0.56, "Sn 5s": 0.026, "Sn 5p": 0.28}}, "structure": {"cell": {"a": 4.21, "c": 10.549}, "sites": [["Sc", "2g", 0, 0.5, 0.2342], ["Ni", "1a", 0, 0, 0], ["Ni", "2g", 0, 0.5, 0.6316], ["Ir", "1b", 0.5, 0.5, 0], ["Sn", "1c", 0.5, 0.5, 0.5], ["Sn", "1d", 0, 0, 0.5], ["Sn", "2g", 0, 0.5, 0.8585]], "relaxed_in": "r²SCAN", "starting_structure": "a guess, made by putting other elements into a known structure and scaling its cell"}, "ground_state": {"method": "r²SCAN", "program": "our DFT code", "energy_above_hull_meV_per_atom": 221, "magnetic_order": "ferromagnetic", "kind_of_order_is_decided_in_this_method": false}, "notes_on_the_results": {"notes": ["Within 1.5 eV of the Fermi level the density of states, per eV and atom and averaged over about 0.1 eV, is highest (1.34) at the lower end of that range. Within 1.5 eV of the Fermi level it is lowest (0.31) at +1.35 eV.", "The remaining notes are on the crystal's structure and ground state.", "The magnetic order is undecided, since the lowest states are too close to rank with confidence. DFT often gives a metal weak moments that the real one lacks, so this one's may not be real."]}, "run_times": {"this_property": ["Our DFT code, r²SCAN single point with density of states (10 atoms, 324 k-points, 1,792-point k-mesh for the density of states, spin-polarised): 93 s on 16 vCPUs (AMD EPYC)."]}}